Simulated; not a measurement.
{"formula": "KVH2Cl8", "space_group": "P-1", "property": "lattice thermal conductivity", "of": {"temperature_K": 600}, "method": {"name": "the phonons' Boltzmann equation with three-phonon, four-phonon and isotope scattering, and wave-like tunnelling between branches, on forces from r²SCAN+rVV10", "program": "The DFT code, phono3py 4.13 and FourPhonon 1.3, with our own scripts for the force constants", "known_error": "In our tests near 300 K, some in PBEsol, crystals that were too anharmonic for this method or had imaginary modes came out at 0.3 to 4 times the measured value."}, "notes": ["The crystal is taken as perfectly ordered, and any mixing of its elements on one kind of site, as in a solid solution, would usually lower the conductivity, and greatly if their masses differ widely.", "An element's sites are numbered in the order in which the structure lists them.", "Wavevectors q are in the reciprocal axes of the conventional cell."], "caution": "Some of these results are doubtful; see the notes after them.", "structure": {"cell": {"a": 5.943, "b": 6.052, "c": 8.54, "alpha": 75.2, "beta": 80.02, "gamma": 77}, "sites": [["K", "1a", 0, 0, 0], ["V", "1b", 0, 0, 0.5], ["H", "2i", 0.4585, 0.7115, 0.2748], ["Cl", "2i", 0.142, 0.2184, 0.2603], ["Cl", "2i", 0.0841, 0.2418, 0.634], ["Cl", "2i", 0.3561, 0.7749, 0.5252], ["Cl", "2i", 0.5114, 0.6969, 0.1222]], "relaxed_in": "r²SCAN+rVV10", "starting_structure": "a calculated one from the Alexandria database"}, "values": {"conductivity_W_per_m_K": null}, "ground_state": {"method": "r²SCAN+rVV10", "program": "dft", "energy_above_hull_meV_per_atom": 36, "magnetic_order": "none"}, "notes_on_the_results": {"notes": ["The conductivity isn't settled, since in displacements as large as thermal motion's at 600 K the cubic forces are 37.1% of the harmonic ones, and we trust force constants of the lattice at rest only up to 30%. The fitted force constants give no imaginary phonon.", "Its phonons' widths are on average 69.4% of their frequencies, counting none as over 100%, where we trust this perturbation theory only up to 8%. Without four-phonon scattering, whose calculated rates are unsure once they are so high, the mean width would be 32.5%. Much of the heat would pass by tunnelling between modes, which this method overestimates in a crystal of weakly bound layers, chains or molecules. The solution itself came to 0.67 W/(m K), as a mean over directions. That and the figures below may be far off, and count as no values. In our tests, crystals that were too anharmonic mostly came out at 0.4 to 0.9 times their measured conductivities, but CuI at 4 times. The force constants were fitted to the forces in 142 randomly displaced supercells, with Born charges found by perturbation theory with r²SCAN.", "By direction, the solution came to 0.32 W/(m K) along a, 0.36 along b and 1.32 along c, and its principal values are 0.28, 0.34 and 1.37. The lowest lies 23° from b. The lowest isn't settled, since much of it is tunnelling between modes, which this method overestimates across weakly bound layers or chains.", "The heat capacity is 1.60 MJ/(m³ K). In displacements as large as classical thermal motion's, the cubic forces are 37% of the harmonic ones. The strongest bonds set that figure, which says little of a loosely held atom. Over all the modes, most of which carry little heat, the phonons' widths are on average 69.4% of their frequencies, and would be 32.5% without four-phonon scattering. Four-phonon collisions make 49% of the scattering of those that carry the heat.", "Half of the heat is carried by phonons below 25 cm⁻¹, and nine tenths below 135, in a spectrum that reaches 2593 and whose widest gap runs from 484 to 2569. Half is carried by free paths of over 0.48 nm, in modes that hold 0.89% of the heat capacity. Half is carried by phonons that are faster than 1.7 km/s, and half by those that live longer than 0.31 ps. These medians follow whichever modes still carry the heat, so more scattering can raise them.", "By frequency, in steps of 20 cm⁻¹ from zero, the shares of the heat are 35, 29, 12, 4, 2, 4, 5, 3, 0 and 1%, with 4% above 200. By branch, counted from the lowest at each wavevector, the first 6 carry 23, 24, 20, 5, 3 and 2%, and the other 30 together 23%.", "These are the 8 modes with the largest shares of the heat on this mesh of 693 wavevectors, each with its number of equivalent wavevectors, its frequency, speed and lifetime, and their joint share: branch 3 at q = (0, 0, 1/7), ×2, 23 cm⁻¹, 3.7 km/s, 1.7 ps, 4.2%; branch 3 at q = (1/11, 0, 0), ×2, 17 cm⁻¹, 3.2 km/s, 1.8 ps, 2.9%; branch 1 at q = (1/11, 0, 0), ×2, 5 cm⁻¹, 2.0 km/s, 4.2 ps, 2.7%; branch 2 at q = (0, 1/9, 0), ×2, 9 cm⁻¹, 1.6 km/s, 4.1 ps, 2.1%; branch 2 at q = (0, 0, 1/7), ×2, 10 cm⁻¹, 1.6 km/s, 4.1 ps, 2.0%; branch 3 at q = (0, 1/9, 0), ×2, 20 cm⁻¹, 2.7 km/s, 1.0 ps, 1.5%; branch 1 at q = (1/11, 1/9, 0), ×2, 13 cm⁻¹, 2.0 km/s, 2.0 ps, 1.4%; branch 2 at q = (0, 1/9, 1/7), ×2, 16 cm⁻¹, 1.9 km/s, 2.1 ps, 1.3%. The modes nearest Γ also stand for the longer waves that the mesh misses, so their shares, and those of the lowest frequencies, depend on the mesh. The four-phonon rates are sampled at random, so the lifetime and share of a mode that is scattered mostly that way can be far off.", "It would be 8% higher without four-phonon scattering, the same with one isotope of each element, and the same by relaxation times. Tunnelling between modes gives 94% of it, or 0.62 W/(m K), which is left out of the shares of the heat above. In grains of 100 nm, whose walls scatter every phonon, it is 0.66 W/(m K), or 99% as much. That includes 0.62 W/(m K) of tunnelling, which was calculated again with the walls' scattering added to the modes' widths. Of the heat in those grains, tunnelling aside, half is carried below 26 cm⁻¹ and nine tenths below 135, and the lowest three branches carry 66%. Tunnelling isn't calculated again for the mean values without four-phonon scattering and with one isotope of each element, but is held at 0.62 W/(m K).", "By the fitted force constants, the lowest optical mode at Γ is 32 cm⁻¹, with 65% of its kinetic energy on K and 30% on Cl (13% on Cl4); and the lowest mode of the waves that double the cell, at q = (0, 1/2, 0), is 13 cm⁻¹, with 62% of its kinetic energy on Cl (22% on Cl4 and 15% on Cl3) and 28% on K. Under 40 cm⁻¹ the fit can be off by tens of cm⁻¹, and can hide a weak instability. A mode can be low because its atoms are heavy, so these shares needn't show which atom is held most loosely.", "At 600 K its phonons are strongly damped. Heat then also shifts their frequencies, which is left out, and can change the value by a third or more. The widths and the four-phonon share may be too high, and the conductivity too low, since the crystal has stiff bonds, with phonons up to 2593 cm⁻¹, and where such bonds swing, as in a molecular ion, this method can overstate four-phonon scattering. Hydrogen's zero-point motion is large, and its effect on the force constants is left out. In our test, r²SCAN gave LiH 1.5 times its measured conductivity, and NaH 3 times a pressed pellet's.", "In its harmonic spectrum, by frozen waves, a mode at Γ or on the zone's boundary is too soft, beside the calculation's noise, to be sure of its frequency or that it's real.", "The remaining notes are on the crystal's structure and ground state.", "At its size, the gap in r²SCAN+rVV10 is typically 20 to 40% too narrow, by our tests, and can be under half the real one."]}, "run_times": {"this_property": ["Drawing of randomly displaced supercells: 1 s on 4 vCPUs (AMD EPYC).", "r²SCAN+rVV10 single point, 146 runs: from 4 s (48 atoms, 6 k-points) to 33 s (60 atoms, 6 k-points) on 16 vCPUs, summing to 27 min.", "r²SCAN DFPT permittivity and Born charges with their ground state (12 atoms, 90 k-points, further k-points of its own for the field's response): 1.8 min on 16 vCPUs (Intel Xeon).", "phono3py and FourPhonon, phonon Boltzmann transport with three-phonon scattering and randomly sampled four-phonon processes, after a fit of force constants to given forces (12 atoms, 693 three-phonon q-points): 6.7 min on 16 vCPUs (Intel Xeon).", "Together these used 9.4 vCPU-hours."]}}